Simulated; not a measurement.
{"formula": "LaPdSbO6", "space_group": "P-31c", "property": "Mössbauer parameters", "of": {"nucleus": "121Sb"}, "method": {"name": "r²SCAN", "program": "dft", "known_error": "In our tests its isomer shifts missed 16 measured ones by 0.5 mm/s on average, and its quadrupole couplings missed 83 measured ones of various elements, three of them Sb's, by 10% in the median."}, "notes": ["The parameters are for atoms at rest. Velocities are for the γ ray of 37.13 keV. The coupling is eQVzz, for the ground level's tabulated quadrupole moment Q of −543 mb (Stone, IAEA, INDC(NDS)-0833, 2021).", "The isomer shift is against InSb, from the density at the nucleus by a straight line that is fitted to the measured shifts of 16 sites. In our tests that line put InSb itself at +0.47 mm/s, and not at zero. How well it ranks similar crystals hasn't been tested.", "Spin–orbit coupling is left out, which can move the gradients at and beside Sb. In our tests it moved some heavy elements' by next to nothing, and Bi's in Bi₂Se₃ by over half.", "The remaining notes are on the crystal's structure and ground state.", "In our tests on compounds of Rh, Ir, Pd, Pt or Au with oxygen or a halogen, the gap in r²SCAN was typically 30 to 50% narrower than HSE06's, which may itself be too wide."], "values": {"sites": {"Sb": {"isomer_shift_mm_per_s": 7.36, "quadrupole_coupling_mm_per_s": -2.11, "Vzz_1e21_V_per_m2": 4.82, "asymmetry": 0, "Vzz_axis": "along c"}}}, "structure": {"cell": {"a": 5.232, "c": 10.473}, "sites": [["La", "2b", 0, 0, 0], ["Pd", "2c", "1/3", "2/3", 0.25], ["Sb", "2d", "2/3", "1/3", 0.25], ["O", "12i", 0.0012, 0.3673, 0.6446]], "relaxed_in": "r²SCAN", "starting_structure": "a guess, made by putting other elements into another crystal's structure, and relaxing or resizing it with learned potentials"}, "ground_state": {"method": "r²SCAN", "program": "dft", "energy_above_hull_meV_per_atom": 0, "magnetic_order": "none"}, "notes_on_the_results": {"notes": ["By Löwdin's projections, Sb's valence shell holds 1.02 s and 1.77 p electrons, of which the p orbital along the axis of Vzz holds 0.57 electrons, and the two across it 0.60 each on average. These counts move charge from anions to cations, so they compare only between sites with like neighbours, and to about 0.03 electron. In our tests an imbalance of under 0.2 electron followed the gradient poorly. In a few test crystals an s electron was worth about −19 mm/s of shift, and a p electron +1."]}, "run_times": {"this_property": ["r²SCAN single point with electric field gradients (18 atoms, 196 k-points): 18 s on 4 vCPUs (AMD EPYC).", "r²SCAN single point (18 atoms, 196 k-points): 20 s on 4 vCPUs (AMD EPYC).", "Together these used 2.5 vCPU-minutes."]}}